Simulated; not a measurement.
{"formula": "AgBeF3", "space_group": "C2/c", "property": "spin–orbit splittings at the band edges", "method": {"name": "r²SCAN with spin–orbit coupling", "program": "dft", "known_error": "In our tests on 11 semiconductors with no atom heavier than tellurium, r²SCAN's split-off energies were typically 5% under the measured ones (in Carrier and Wei, arXiv:cond-mat/0403409), while its gaps are usually too narrow, and its spin splittings have had only one test against measurement (Sakano et al., arXiv:1205.3005)."}, "notes": ["The bands, and so the gap, were made self-consistent with spin–orbit coupling, with no atom moved.", "The crystal has an inversion, which with time reversal keeps every level twofold, so no band's spins are split.", "Coordinates of k are in the reciprocal axes of the conventional cell.", "The remaining notes are on the crystal's structure and ground state.", "r²SCAN puts Cu's and Ag's filled d levels too high, so such a compound's gap is typically 1 to 2 eV too narrow, and can close."], "values": {"r²SCAN_gap_without_the_coupling_eV": 2.68, "r²SCAN_gap_with_the_coupling_eV": 2.59, "valence_top_at": "near k = (0.92, 0, −0.08)", "conduction_bottom_at": "Γ", "valence_spin_splitting_meV": 0, "valence_spin_splitting_coefficient_α_eV_Å": 0, "conduction_spin_splitting_meV": 0, "conduction_spin_splitting_coefficient_α_eV_Å": 0}, "structure": {"cell": {"a": 10.107, "b": 10.256, "c": 4.756, "beta": 93.52}, "sites": [["Ag", "4e", 0, 0.1049, 0.25], ["Ag", "4e", 0, 0.7086, 0.25], ["Be", "8f", 0.209, 0.4192, 0.2747], ["F", "8f", 0.1402, 0.0903, 0.7184], ["F", "8f", 0.1372, 0.296, 0.1841], ["F", "8f", 0.163, 0.4627, 0.5736]], "relaxed_in": "r²SCAN", "starting_structure": "a calculated one from the Open Quantum Materials Database"}, "ground_state": {"method": "r²SCAN", "program": "dft", "energy_above_hull_meV_per_atom": 9, "magnetic_order": "none"}, "notes_on_the_results": {"notes": ["Without the coupling, neither edge is a threefold level that lies clear of the other bands, so no split-off energy is given."]}, "run_times": {"this_property": ["r²SCAN+SOC single point with band energies (20 atoms, 40 k-points, with a search for the band edges over many further k-points): 34 s on 16 vCPUs (Intel Xeon)."]}}